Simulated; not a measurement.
{"formula": "Sc5Bi2", "space_group": "Cmcm", "property": "a calculation that gave no result", "of": {"calculation": "magnetocrystalline anisotropy", "settings": {"functional": "r2SCAN", "self-consistent": false}}, "method": {"name": "magnetocrystalline anisotropy, for the crystal as relaxed in r²SCAN", "program": "dft"}, "caution": "The crystal's structure or ground state is in some doubt; see the notes after the results.", "structure": {"cell": {"a": 4.32, "b": 37.02, "c": 4.313}, "sites": [["Sc", "4c", 0, 0.033, 0.25], ["Sc", "4c", 0, 0.25, 0.25], ["Sc", "4c", 0, 0.4664, 0.25], ["Sc", "4c", 0, 0.6081, 0.25], ["Sc", "4c", 0, 0.8229, 0.25], ["Bi", "4c", 0, 0.6889, 0.25], ["Bi", "4c", 0, 0.9045, 0.25]], "relaxed_in": "r²SCAN", "starting_structure": "a calculated one from the Alexandria database"}, "ground_state": {"method": "r²SCAN", "program": "dft", "energy_above_hull_meV_per_atom": 16, "magnetic_order": "ferrimagnetic", "kind_of_order_is_decided_in_this_method": false}, "notes_on_the_results": {"notes": ["The anisotropy is not settled, since the spins' response to spin–orbit coupling could not be solved.", "The remaining notes are on the crystal's structure and ground state.", "The magnetic order is undecided, since the lowest states are too close to rank with confidence. DFT often gives a metal weak moments that the real one lacks, so this one's may not be real."]}, "run_times": {"this_calculation": ["r²SCAN single point with force-theorem magnetic anisotropy, stopped by an error (14 atoms, 108 k-points, spin-polarised): 80 s on 16 vCPUs (AMD EPYC)."]}}